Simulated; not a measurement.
{"formula": "Dy12Mn5C15", "space_group": "P-62m", "property": "plasma frequency and Fermi velocity", "method": {"name": "r²SCAN", "program": "Our DFT code and BoltzTraP2 26.3.1", "known_error": "In our tests on 28 metals, its plasma frequencies missed the measured ones by 13% in the median and were mostly too high, most of all in the magnets Fe and FeSn, at 1.7 and 2.6 times the measured."}, "notes": ["BoltzTraP2 interpolated the bands from 294 irreducible k-points. The sums over the Fermi surface are at 300 K, without spin–orbit coupling. The plasma frequency is Drude's, unscreened. All electrons are taken to have one mean free path λ, which isn't calculated. Correlations that make electrons heavier are left out.", "These are the figures of the magnetic order that is given, and can change much with that order.", "The remaining notes are on the crystal's structure and ground state.", "Dy is calculated as trivalent, with its 4f electrons held in the core, so their moment and levels are left out. Its PAW file is pslibrary's, regenerated with an added f projector that was set by agreement with VASP.", "r²SCAN can give a metal moments that are too large, or that the real one lacks, and can choose the wrong order."], "structure": {"cell": {"a": 10.454, "c": 5.054}, "sites": [["Dy", "3f", 0.2069, 0, 0], ["Dy", "3f", 0.5716, 0, 0], ["Dy", "6k", 0.1858, 0.4557, 0.5], ["Mn", "2c", "1/3", "2/3", 0], ["Mn", "3g", 0.8461, 0, 0.5], ["C", "3g", 0.2057, 0, 0.5], ["C", "3g", 0.5445, 0, 0.5], ["C", "3g", 0.6728, 0, 0.5], ["C", "6j", 0.1967, 0.4778, 0]], "relaxed_in": "r²SCAN", "starting_structure": "a calculated one from the Materials Project"}, "values": {"plasma_frequency_eV": 1.5, "rms_fermi_velocity_1e5_m_per_s": 1.98, "resistivity_times_mean_free_path_1e-16_ohm_m2": 47.4, "lowest_plasma_frequency_eV": 1.3, "highest_plasma_frequency_eV": 1.85, "resistivity_times_mean_free_path_along_best_axis_1e-16_ohm_m2": 29.6, "resistivity_times_mean_free_path_along_worst_axis_1e-16_ohm_m2": 67.6, "spin_polarisation_of_current_percent": -28}, "ground_state": {"method": "r²SCAN", "program": "our DFT code", "energy_above_hull_meV_per_atom": 0, "magnetic_order_without_4f_moments": "ferrimagnetic"}, "notes_on_the_results": {"notes": ["The plasma frequency is 1.30 eV in the ab plane and 1.85 along c, with a root mean square of 1.50.", "The resistivity times λ is 67.6 × 10⁻¹⁶ Ω m² in the ab plane and 29.6 along c, with a harmonic mean of 47.4.", "The mean plasma frequency is 0.90 eV for the majority spin and 1.20 eV for the minority spin, which add in squares. In these sums the two spins have 0.12 and 0.21 states per eV and atom, with root-mean-square velocities of 2.00 and 1.97 × 10⁵ m/s. With one relaxation time, the current's spin polarisation is 28%, in favour of the minority spin."]}, "run_times": {"this_property": ["Our DFT code, r²SCAN single point with band energies, 7 runs (32 atoms, 250 k-points, spin-polarised): from 1.7 min (bands at 25 k-points) to 7.2 min (bands at 320 k-points) on 16 vCPUs (AMD EPYC), summing to 31 min.", "BoltzTraP2, band interpolation and Boltzmann transport, 4 runs (32 atoms): from 4 s (18 bands, 25 irreducible k-points) to 7 s (19 bands, 294 irreducible k-points) on 4 vCPUs (AMD EPYC), summing to 20 s.", "Together these used 8.4 vCPU-hours."]}}